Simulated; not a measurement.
{"formula": "RbTaTeO6", "space_group": "Imma", "property": "electric field gradients and quadrupole couplings", "method": {"name": "r²SCAN", "program": "dft", "known_error": "In our tests on 74 crystals, 83 quadrupole couplings of various elements lay typically 10% from the measured ones, and within 25% four times in five, though small ones can be far off."}, "notes": ["The gradients are for atoms at rest. Vzz is the tensor's principal value of largest size. A coupling is the size of eQVzz/h, for the isotope's tabulated quadrupole moment Q (Stone, IAEA, INDC(NDS)-0833, 2021). A site's number counts its element's sites in the structure's order.", "Spin–orbit coupling is left out, which can move the gradients at and beside Ta and Te. In our tests it moved some heavy elements' by next to nothing, and Bi's in Bi₂Se₃ by over half.", "The remaining notes are on the crystal's structure and ground state.", "In a wide-gap oxide of Ti, V, Nb, Ta, Mo or W, the gap in r²SCAN is typically 0 to 15% below the measured edge of absorption, by our tests."], "values": {"sites": {"Rb": {"Vzz_1e21_V_per_m2": 0.47, "asymmetry": 0.28, "Vzz_axis": "along a", "isotope": "87Rb", "quadrupole_coupling_size_MHz": 1.51, "highest_NQR_line_MHz": 0.762}, "Ta": {"Vzz_1e21_V_per_m2": -20.4, "asymmetry": 0.47, "isotope": "181Ta", "quadrupole_coupling_size_MHz": 1567, "highest_NQR_line_MHz": 328}, "Te": {"Vzz_1e21_V_per_m2": 10.6, "asymmetry": 0.43}, "O1": {"Vzz_1e21_V_per_m2": 13.6, "asymmetry": 0.64, "isotope": "17O", "quadrupole_coupling_size_MHz": 8.45, "highest_NQR_line_MHz": 2.37}, "O2": {"Vzz_1e21_V_per_m2": -0.28, "asymmetry": 0.3, "isotope": "17O", "quadrupole_coupling_size_MHz": 0.176, "highest_NQR_line_MHz": 0.052}, "O3": {"Vzz_1e21_V_per_m2": 11.5, "asymmetry": 0.14, "isotope": "17O", "quadrupole_coupling_size_MHz": 7.15, "highest_NQR_line_MHz": 2.14}}}, "structure": {"cell": {"a": 7.215, "b": 7.328, "c": 10.286}, "sites": [["Rb", "4e", 0, 0.25, 0.6283], ["Ta", "4a", 0, 0, 0], ["Te", "4c", 0.25, 0.25, 0.25], ["O", "4e", 0, 0.25, 0.3208], ["O", "4e", 0, 0.25, 0.9353], ["O", "16j", 0.1954, 0.0633, 0.1277]], "relaxed_in": "r²SCAN", "starting_structure": "a guess, made by putting other elements into another crystal's structure, and relaxing or resizing it with learned potentials"}, "ground_state": {"method": "r²SCAN", "program": "dft", "energy_above_hull_meV_per_atom": 0, "magnetic_order": "none"}, "run_times": {"this_property": ["r²SCAN single point with electric field gradients (18 atoms, 5×5×5 k-mesh): 23 s on 4 vCPUs (Intel Xeon)."]}}